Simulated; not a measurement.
{"material": "Pm-3m TmTl(111) on Pm-3m VIr₃(111)", "family": "joints between two conductors", "design": {"substrate": "VIr3", "film": "TmTl", "fit": 1}, "method": "One abrupt interface between two stoichiometric slabs in vacuum, at 0 K, with the film strained to the substrate. Indices are on the axes of each space group's standard setting. Each crystal was relaxed beforehand in r²SCAN+rVV10 in VASP. The learned potential PET-MAD ranked its faces and endings, and with D3 chose the arrangement, and but for magnetic metals and some other magnets set the film's thinning and inner displacements and each slab's far face, which DFT holds as they are. r²SCAN+rVV10 in our DFT code (PAW, 480 eV, dipole correction) relaxed up to 6 Å on each side of the interface, and the same atoms of each slab alone, for up to three pairs of endings. The values are those of the pair with the highest work of separation less the cost of its two cuts, which is the potential's less what the bare slabs gain in DFT.", "check_against_measurements": {"summary": "The works were compared with published values for 30 pairs. The 6 pairs of solid elements, whose values rest on estimated surface energies, were 0.27 J/m² off (root mean square), but the 24 of a metal on a carbide, nitride or boride, mostly measured as liquid drops and then raised by 28% (the median by which the solid metals' calculated surface energies exceed their liquids' measured surface tensions), were 1.3 J/m² too high on average, and their differences hardly beat predicting none (1.15 against 1.26 J/m²). The work functions of 41 faces, nearly all of elements, were 0.31 eV off, and 0.11 eV too low on average. Works between other compounds, and the distance, are unchecked. About a fifth of the library was added after this comparison: most of its magnets, ordered alloys and semimetals, every crystal of over 24 atoms, and those with Pr, Nd or a noble gas.", "properties": {"work of separation": {"bar": "missed, with an error in a change of 1.18 J/m², against a bar of 0.45 and 1.44 for predicting no change", "least_change_taken_as_resolved": "1.45 J/m²"}, "contact potential": {"bar": "missed, with an error in a change of 0.41 eV, against a bar of 0.30 and 0.82 for predicting no change", "least_change_taken_as_resolved": "0.45 eV"}}}, "known_limit": "Where our DFT code holds a lanthanide's 4f shell in the core, it uses pslibrary's PAW files with an added f projector. That projector was set by agreement with VASP, so a repeat in VASP isn't wholly independent.", "warnings": ["The 4f electrons of Tm are held in the core, as for a trivalent atom, by pslibrary's PAW files with an added f projector that was set by agreement with VASP.", "Nothing tests how far the two crystals would react in time, or whether this interface could be grown. Other faces, endings or oxygen contents can give very different values."], "caution": "Some of these results are doubtful; see the notes after them.", "substrate": {"formula": "VIr3", "space_group": "Pm-3m", "lattice_lengths_A": [3.8, 3.8, 3.8], "face": "(111)", "cells_in_the_ending": 1, "outer_planes_before_relaxing": "VIr₃, VIr₃ at 2.2 Å", "on_the_relaxed_bare_face": "each element's outermost atom lies at a depth of 0.0 Å for Ir and 0.1 Å for V", "bare_work_function_eV": 5.49}, "film": {"formula": "TmTl", "space_group": "Pm-3m", "lattice_lengths_A": [3.707, 3.707, 3.707], "face": "(111)", "cells_in_the_ending": 1, "outer_planes_before_relaxing": "Tm, Tl at 1.1 Å, Tm at 2.1 Å", "on_the_relaxed_bare_face": "each element's outermost atom lies at a depth of 0.0 Å for Tm and 0.4 Å for Tl", "note": "The lattice lengths are the unstrained crystal's, and the bare levels the strained film's.", "bare_work_function_eV": 3.12}, "fit": "1 cell of TmTl(111) on 1 of VIr₃(111), with [01-1] along [10-1], in 25.0 Å² and 36 atoms; the film is strained by +2.5% and +2.5% in the plane and −1.4% along its normal", "values": {"work_of_separation_J_per_m2": 3.69, "shortest_distance_across_A": 2.73, "contact_potential_eV": -2.36}, "standard_errors": {}, "definitions": {"work_of_separation_J_per_m2": "The energy to part the interface into two relaxed slabs, with the film still strained.", "shortest_distance_across_A": "The shortest distance between an atom of the substrate and one of the film.", "contact_potential_eV": "The film's work function less the substrate's, on the bare faces that join."}, "search": ["the learned potential PET-MAD, with D3's dispersion, relaxed 32 placings of 2 pairs of endings, and has a work of separation of 3.11 J/m² for this one", "VIr₃ ends, before relaxing and in one cell of its face, in VIr₃, VIr₃ at 2.2 Å", "TmTl ends, before relaxing and in one cell of its face, in Tm, Tl at 1.1 Å, Tm at 2.1 Å", "the potential has no spin, and was given Y in place of Tm"], "other_endings": ["in the same DFT with TmTl ending in Tl, Tm at 1.1 Å, Tl at 2.1 Å, which ranks 0.24 J/m² behind: contact potential −1.34 eV and work of separation 3.43 J/m², with a bare work function of 4.14 eV for TmTl and Tl–Ir nearest across (its joined cell's furthest atom, of Tm, moved 0.65 Å)"], "bonding": "shortest distance across 2.73 Å (Tm–Ir, the film's atom first); contacts within 1.17 times their covalent radii and 0.7 Å of both atoms' shortest: Tm–Ir 24.0 per nm² at 2.73–2.80 Å, Tl–V 4.0 per nm² at 3.16 Å", "structure": {"cell_A": [[5.374, 0.0, 0.0], [-2.687, 4.654, 0.0], [0.0, 0.0, 38.4]], "symbols": "V Ir Ir Ir V Ir Ir Ir V Ir Ir Ir V Ir Ir Ir V Ir Ir Ir V Ir Ir Ir Tl Tm Tl Tm Tl Tm Tl Tm Tl Tm Tl Tm", "substrate_atoms": 24, "positions_from_the_learned_potential_A": [[2.69, 1.55, 7.12], [-1.31, 3.86, 7.06], [0.0, 1.59, 7.06], [1.32, 3.86, 7.06], [-0.0, 3.1, 9.1], [4.03, 0.77, 9.19], [2.69, 3.11, 9.19], [1.34, 0.77, 9.19], [-2.68, 4.65, 11.44], [1.34, 2.32, 11.39], [2.69, 0.0, 11.39], [4.03, 2.33, 11.39], [2.69, 1.56, 13.51], [-1.35, 3.87, 13.61], [0.0, 1.54, 13.55], [1.35, 3.88, 13.61], [-0.0, 2.99, 15.77], [4.03, 0.84, 15.75], [2.69, 3.13, 15.87], [1.34, 0.83, 15.76], [-0.0, 0.08, 17.9], [1.34, 2.22, 18.13], [0.01, 4.46, 17.72], [4.03, 2.23, 18.13], [-0.02, 1.79, 31.34], [2.67, 3.34, 30.4], [2.67, 0.23, 29.53], [-0.01, 1.78, 28.22], [2.67, 3.33, 27.17], [2.67, 0.23, 26.08], [-0.01, 1.78, 25.02], [2.68, 3.32, 23.6], [2.68, 0.22, 23.11], [-0.02, 1.88, 21.03], [2.67, 3.44, 20.47], [2.67, 0.38, 20.18]], "relaxed_positions_A": [[2.69, 1.55, 7.12], [-1.31, 3.86, 7.06], [0.0, 1.59, 7.06], [1.32, 3.86, 7.06], [-0.0, 3.1, 9.1], [4.03, 0.77, 9.19], [2.69, 3.11, 9.19], [1.34, 0.77, 9.19], [-2.68, 4.65, 11.44], [1.34, 2.32, 11.39], [2.69, 0.0, 11.39], [4.03, 2.33, 11.39], [2.68, 1.55, 13.55], [-1.34, 3.87, 13.59], [0.0, 1.55, 13.58], [1.34, 3.87, 13.58], [-0.0, 3.09, 15.83], [4.04, 0.76, 15.77], [2.69, 3.1, 15.76], [1.33, 0.75, 15.77], [-0.0, 0.01, 18.01], [1.35, 2.31, 17.95], [-0.0, 4.62, 17.95], [4.02, 2.31, 17.95], [-0.26, 1.39, 31.32], [2.43, 2.94, 30.37], [2.43, -0.17, 29.51], [-0.26, 1.38, 28.2], [2.43, 2.94, 27.15], [2.43, -0.17, 26.06], [-0.26, 1.38, 25.0], [2.43, 2.92, 23.88], [2.49, -0.11, 23.06], [0.01, 3.0, 20.23], [2.65, 4.56, 21.17], [2.69, 1.46, 20.23]], "largest_force_eV_per_A": 0.03}, "notes_on_the_results": {"warnings": ["The joined cell has rearranged, moving an atom of Tm in TmTl by 2.3 Å, and another search could end elsewhere."]}, "run_times": ["structure search with the learned potential PET-MAD and D3 (36 atoms): 78 s on 16 vCPUs (AMD EPYC).", "r²SCAN+rVV10 relaxation of a slab in our DFT code, 5 runs (12 to 36 atoms): 38 to 459 s each on 16 vCPUs (AMD EPYC, Intel Xeon).", "r²SCAN+rVV10 single point of a slab in our DFT code, 5 runs (12 to 36 atoms): 39 to 319 s each on 16 vCPUs (AMD EPYC, Intel Xeon)."]}